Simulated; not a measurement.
{"formula": "K5CuO2Se", "space_group": "P4/mmm", "property": "band gap", "method": {"name": "HSE06, without phonons or spin–orbit coupling, but for the values that name the coupling", "program": "dft", "known_error": "In our tests on 80 compounds of Cu or Ag, HSE06 missed the measured gap by 0.35 eV on average, and was usually too narrow."}, "structure": {"cell": {"a": 5.233, "c": 8.752}, "sites": [["K", "1a", 0, 0, 0], ["K", "4i", 0, 0.5, 0.2561], ["Cu", "1b", 0, 0, 0.5], ["O", "2g", 0, 0, 0.2966], ["Se", "1c", 0.5, 0.5, 0]], "relaxed_in": "r²SCAN+rVV10", "starting_structure": "a calculated one, made by putting other elements into a structure from the Materials Project or the Crystallography Open Database and relaxing it with the learned potential PET-OMat"}, "values": {"band_gap_eV": 2.64, "gap_type": "indirect", "valence_top_at": "Z", "conduction_bottom_at": "Γ", "least_direct_gap_eV": 2.68, "least_direct_gap_at": "Γ", "band_gap_with_spin_orbit_eV": 2.6}, "ground_state": {"method": "r²SCAN+rVV10", "program": "dft", "energy_above_hull_meV_per_atom": 0, "band_gap_eV": 1.41, "magnetic_order": "none"}, "notes_on_the_results": {"notes": ["The gap with spin–orbit coupling is HSE06's, less the 0.04 eV that the coupling takes from the gap in r²SCAN on this structure."]}, "run_times": {"this_property": ["HSE06 single point with band energies (9 atoms, 75 k-points, bands at 5 k-points): 15 s on 16 vCPUs (AMD EPYC).", "r²SCAN single point, 2 runs (9 atoms): 8 s (36 k-points) and 14 s (150 k-points) on 4 vCPUs (Intel Xeon).", "r²SCAN single point with band energies, 2 runs (9 atoms, 36 k-points): 8 s (bands at 16 k-points) and 12 s (bands at 46 k-points) on 4 vCPUs (Intel Xeon).", "r²SCAN+SOC single point with band energies (9 atoms, 36 k-points, with a search for the band edges over many further k-points): 9 s on 16 vCPUs (AMD EPYC).", "Together these used 9.2 vCPU-minutes.", "Of these, the runs added for a study of the band edges with spin–orbit coupling (methods run: r²SCAN, r²SCAN+SOC) used 5.2 vCPU-minutes.", "A calculation may also rest on runs that weren't added for it."]}}